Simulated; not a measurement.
{"formula": "MgAu(SeO3)2", "space_group": "C2/m", "property": "dielectric response", "method": {"name": "r²SCAN finite displacements for the vibrations and the Born charges, by forces and Berry phases, and HSE06 perturbation theory for the electronic permittivity, at 0 K, in its magnetic order and averaged over that order's domains", "program": "dft", "known_error": "In our tests of this method on magnetic insulators in which HSE06 gave a value, most of them with a U, the electronic permittivity was typically 5% from the measured one (12 crystals, whose mean errors reached 10%), and the static one typically 7% (15, many measured at room temperature, whose mean errors reached 21%), but no tested crystal had a moment on a 4d or 5d metal."}, "notes": ["Perturbation theory here doesn't take r²SCAN with spin, so the electronic permittivity is HSE06's, on the same structure.", "The indices and the reflectance, at normal incidence, hold well below the gap and above the vibrations, and the polarisability is by Clausius and Mossotti's relation. A single permittivity is a mean over directions, and the single index and the reflectance follow from the mean electronic permittivity. The principal indices are listed lowest first, and the birefringence is their spread.", "Tensors have x along a and y in the plane of a and b, and a Born tensor is that of the atom at its site's listed position, with a row for each direction of the field. An element's sites are numbered in the structure's order.", "The listed frequencies are harmonic, at Γ and transverse, with each degenerate set given once. Stability away from Γ wasn't calculated.", "The values leave out spin–orbit coupling.", "The remaining notes are on the crystal's structure and ground state.", "r²SCAN can choose the wrong magnetic order, or give one to a crystal that really has none."], "caution": "Some of these results are doubtful; see the notes after them.", "structure": {"cell": {"a": 8.398, "b": 5.426, "c": 6.55, "beta": 95.06}, "sites": [["Mg", "2a", 0, 0, 0], ["Au", "2c", 0, 0, 0.5], ["Se", "4i", 0.3512, 0, 0.2734], ["O", "4i", 0.2414, 0, 0.0545], ["O", "8j", 0.0164, 0.2557, 0.7536]], "relaxed_in": "r²SCAN", "starting_structure": "a calculated one from the Open Quantum Materials Database"}, "values": {"static_permittivity": 6.93, "electronic_permittivity": 3.72, "ionic_permittivity": 3.21, "refractive_index": 1.93, "principal_refractive_indices": [1.704, 1.918, 2.141], "birefringence": 0.437, "reflectance_below_the_gap": 0.101, "electronic_polarisability_Å3_per_formula_unit": 16.9, "static_permittivity_tensor": [[5.09, 0, 0.86], [0, 9.94, 0], [0.86, 0, 5.77]], "electronic_permittivity_tensor": [[3.15, 0, 0.36], [0, 4.59, 0], [0.36, 0, 3.44]], "born_charges_e": [{"site": "Mg", "mean": 2.44, "tensor": [[2.49, 0, -0.36], [0, 2.0, 0], [0.56, 0, 2.81]]}, {"site": "Au", "mean": 1.85, "tensor": [[0.52, 0, 0.55], [0, 2.78, 0], [0.14, 0, 2.24]]}, {"site": "Se", "mean": 2.86, "tensor": [[2.72, 0, 0.56], [0, 4.13, 0], [1.27, 0, 1.73]]}, {"site": "O1", "mean": -1.5, "tensor": [[-1.74, 0, -0.95], [0, -0.94, 0], [-0.77, 0, -1.82]]}, {"site": "O2", "mean": -1.75, "tensor": [[-1.24, -0.81, 0.15], [-1.3, -2.79, -0.09], [-0.43, -0.5, -1.22]]}], "infrared_active_frequencies_cm-1": [98, 127, 131, 162, 253, 262, 273, 279, 359, 416, 438, 503, 596, 699, 911], "permittivity_that_each_adds": [0.01, 0.0, 0.07, 0.21, 0.18, 0.06, 0.53, 0.25, 0.44, 0.13, 0.1, 0.18, 0.75, 0.19, 0.1], "other_optical_frequencies_cm-1": [109, 131, 133, 147, 233, 305, 357, 385, 513, 582, 710, 925], "highest_polar_longitudinal_frequency_cm-1": 959}, "ground_state": {"method": "r²SCAN", "program": "dft", "energy_above_hull_meV_per_atom": 103, "magnetic_order": "antiferromagnetic"}, "notes_on_the_results": {"notes": ["Of the 3.21 that the ions add to the mean permittivity, 0.75 comes from the vibration at 596 cm⁻¹ (kinetic energy 82% O and 17% Se), 0.53 from that at 273 cm⁻¹ (46% Mg and 45% O) and 0.44 from that at 359 cm⁻¹ (54% Mg and 43% O). The lowest vibration that adds 0.1 or more is at 162 cm⁻¹ (69% O and 24% Mg), and adds 0.21. The polar vibrations' mean frequency, weighted by what each adds and taken over inverse squares, is 321 cm⁻¹. That leaves out those under 162 cm⁻¹, which together add only 0.08.", "The lowest optical vibration's kinetic energy is 56% Au, 21% Se and 16% O, and the highest one's 85% O and 15% Se.", "Where the gap without exact exchange is narrow or closed, as it is here, HSE06's electronic permittivity can be far off.", "The structure's symmetry forbids piezoelectricity.", "For comparison, the crystal was relaxed again and calculated wholly in PBEsol, with a U of 2.5 eV on Au. Its volume there is 0.1% larger. Its gap on the k-mesh is then 0.87 eV. That gives a mean electronic permittivity of 5.52 and a static one of 8.92, with the lowest vibration at 92 cm⁻¹. That relaxation, and any run in PBEsol with phonons or Berry phases, count in this record's times, but not in its values.", "The remaining notes are on the crystal's structure and ground state.", "Without a U, the gap in r²SCAN of a compound with moments on an open d shell can be several times too narrow."]}, "run_times": {"this_property": ["r²SCAN finite-difference Γ-point phonons with their ground state (20 atoms, 96 k-points, spin-polarised): 14 min on 16 vCPUs (Intel Xeon).", "r²SCAN single point with Berry-phase polarisation, 31 runs (20 atoms, 200 k-points, spin-polarised): 31 s to 3.6 min each on 16 vCPUs, summing to 43 min.", "HSE06 single point (20 atoms, 36 k-points, spin-polarised): 97 s on 16 vCPUs (Intel Xeon).", "HSE06 DFPT permittivity and Born charges with their ground state (20 atoms, 36 k-points, further k-points of its own for the field's response, spin-polarised): 13 min on 32 vCPUs (Intel Xeon).", "PBEsol+U single point, 4 runs (20 atoms, spin-polarised): from 16 s (24 k-points, light settings) to 50 s (36 k-points) on 4 vCPUs (Intel Xeon), summing to 1.9 min.", "PBEsol+U single point, 2 runs (20 atoms, spin-polarised): 23 s (140 k-points) and 66 s (192 k-points) on 16 vCPUs (Intel Xeon).", "PBEsol+U search for the lowest filling of the orbitals, 2 runs (20 atoms, 12 k-points, spin-polarised, light settings): 11 to 30 s each on 4 vCPUs (Intel Xeon).", "PBEsol+U relaxation (20 atoms, 72 k-points, spin-polarised, 6 steps): 24 s on 16 vCPUs (Intel Xeon).", "PBEsol+U single point with band energies, 2 runs (20 atoms, 140 k-points, spin-polarised): 46 s (bands at 282 k-points) and 88 s (bands at 113 k-points) on 16 vCPUs (Intel Xeon).", "PBEsol+U DFPT Γ-point phonons, permittivity and Born charges with their ground state (20 atoms, 96 k-points, further k-points of its own for the field's response, spin-polarised): 7.1 min on 16 vCPUs (Intel Xeon).", "Together these used 26 vCPU-hours."]}}